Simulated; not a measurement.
{"formula": "Y4CuO7", "space_group": "C2/m", "property": "relaxed structure and formation energy", "method": {"name": "r²SCAN+U (U = 3 eV on Cu)", "program": "dft", "known_error": "On oxides, oxysalts and halides of mono- and divalent Cu in our tests, each left out of the fit of its elements' energies, it missed measured formation enthalpies by 0.02 eV per atom on average. Its competing phases and elements may have used one too. Put on one zero, their energies agreed within 0.13 meV per atom in nine of ten, but about one magnetic run in fifty ended in another state."}, "notes": ["A learned potential took the relaxation's first steps, and DFT finished it. No distortion of lower symmetry was looked for, except any that an order of spins or orbitals brings, so the crystal may be unstable against one.", "The hull is built from a list of measured and predicted phases of these elements, in the same method. Most of those were relaxed by a learned potential and then loosely by DFT, which in a few left the potential's cell as it was.", "The energies of the metals with a U, and of O₂, F₂ and Cl₂, each have a shift that is fitted to measured formation enthalpies.", "The states at the Fermi level are averaged over about 0.1 eV.", "A label such as Y1 counts that element's sites, in the structure's order.", "The formation energy is relative to hcp Y (ferromagnetic in r²SCAN+U, unlike the real metal; the moments lower it by about 40 meV per atom), Cu's fitted energy and O₂'s fitted energy.", "Our list of phases has no other structure of this formula, so none was compared."], "caution": "Some of these results are doubtful; see the notes after them.", "structure": {"cell": {"a": 12.501, "b": 3.851, "c": 8.888, "beta": 133.74}, "sites": [["Y", "4i", 0.2535, 0, 0.8449], ["Y", "4i", 0.4134, 0, 0.6045], ["Cu", "2a", 0, 0, 0], ["O", "2b", 0, 0.5, 0], ["O", "4i", 0.0897, 0, 0.8912], ["O", "4i", 0.2054, 0, 0.5572], ["O", "4i", 0.3661, 0, 0.302]], "relaxed_in": "r²SCAN+U (U = 3 eV on Cu)", "before_relaxation": {"source": "a calculated one from the Alexandria database", "space_group": "C2/m", "cell": {"a": 12.567, "b": 3.892, "c": 8.994, "beta": 133.51}, "sites": [["Y", "4i", 0.2531, 0, 0.8441], ["Y", "4i", 0.4123, 0, 0.6017], ["Cu", "2a", 0, 0, 0], ["O", "2b", 0, 0.5, 0], ["O", "4i", 0.0911, 0, 0.8934], ["O", "4i", 0.2046, 0, 0.5564], ["O", "4i", 0.3665, 0, 0.3031]]}}, "values": {"formation_energy_eV_per_atom": -3.356, "energy_above_hull_meV_per_atom": 80, "band_gap_eV": 0.0, "states_at_fermi_level_per_eV_per_atom": 0.06, "unenhanced_sommerfeld_coefficient_mJ_per_K2_per_mol_of_atoms": 0.14, "density_g_per_cm3": 5.71, "volume_Å3_per_atom": 12.88, "magnetic_order": "none", "dimensions_of_bonding": 3, "is_polar": false, "nearest_neighbours_Å": {"Cu–O": 1.92, "Y–O": 2.18}, "neighbours": {"Y1": "7 O at 2.18 to 2.59 Å and 2 Cu at 3.04 Å [1 more O at 3.25 Å]", "Y2": "8 O (5 at 2.24 to 2.33 and 3 at 2.70 to 2.88 Å) [YO₈ cube]", "Cu": "4 O (2 at 1.92 and 2 at 1.93 Å) and 4 Y at 3.04 Å [CuO₄ square]", "O1": "2 Cu at 1.93 Å (180° apart) and 4 Y (2 at 2.35 and 2 at 2.88 Å)", "O2": "1 Cu at 1.92 Å and 5 Y (1 at 2.35, 2 at 2.59 and 2 at 2.70 Å)", "O3 and O4": "4 Y at 2.18 to 2.33 Å"}, "shortest_distances_of_other_pairs_Å": {"Y–Y": 3.41, "Cu–Cu": 3.85}, "lowest_mixture_of_other_formulas": [{"formula": "Y2O3", "space_group": "Ia-3", "share_of_atoms": 0.833, "formation_energy_eV_per_atom": -3.96, "structure_is_from": "the Materials Project"}, {"formula": "CuO", "space_group": "C2/c", "share_of_atoms": 0.167, "formation_energy_eV_per_atom": -0.813, "structure_is_from": "the Materials Project"}], "energy_above_that_mixture_meV_per_atom": 80}, "notes_on_the_results": {"notes": ["No lower state came from starting with parallel or opposed spins.", "Occupations of the d shells' natural orbitals, out of 1 for each spin, with U = 3 eV on Cu: Cu, 1.00 × 2, 0.99, 0.96, 0.78 in both spins.", "Its Fermi level lies about 0.7 eV below a gap of about 2.1 eV, with 1 hole between them for every 12 atoms.", "The crystal comes out as a metal with its U, which suits insulators: a U favours moments, and an order of charges or orbitals that would open a gap can be missed."]}, "run_times": {"relaxation_and_ground_state": ["The learned potential PET-MAD, first guess at the structure, which DFT may not use (12 atoms): 13 s on 4 vCPUs (AMD EPYC).", "r²SCAN+U single point, 4 runs (12 atoms): from 9 s (72 k-points, spin-polarised) to 13 s (192 k-points, light settings) on 4 vCPUs (AMD EPYC), summing to 47 s.", "r²SCAN+U single point, 7 runs: from 9 s (12 atoms, 180 k-points, spin-polarised, light settings) to 19 s (24 atoms, 96 k-points, spin-polarised, light settings) on 16 vCPUs (AMD EPYC), summing to 83 s.", "r²SCAN+U search for the lowest filling of the orbitals (12 atoms, 24 k-points, spin-polarised, light settings): 23 s on 4 vCPUs (AMD EPYC).", "r²SCAN+U relaxation (12 atoms, 300 k-points, 6 steps): 12 s on 16 vCPUs (AMD EPYC).", "r²SCAN+U single point with band energies (12 atoms, 648 k-points, bands at 404 k-points): 19 s on 16 vCPUs (AMD EPYC).", "Together these used 36 vCPU-minutes."]}}